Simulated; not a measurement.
{"formula": "MgV3O7", "space_group": "Pnma", "property": "altermagnetism and spin splitting", "method": {"name": "r²SCAN+U (U = 1 eV on V)", "program": "dft", "known_error": "Its classing of a given order agreed with a second analysis for all 137 antiferromagnets in our tests, and r²SCAN overstated the largest splitting by 40% in the one metal that we set against photoemission (Yang et al., arXiv:2405.12575)."}, "notes": ["These values belong to the calculated collinear order, which may well not be the real one, and another order would have others.", "The splittings leave out spin–orbit coupling, and are between each band and the same band of the other spin at its k-point. Bands are paired in order of energy, which understates a splitting where they cross.", "A mean splitting is over a k-mesh with points where symmetry allows no splitting, which in our tests made it typically 5% too low, and can hide most of a small one.", "The remaining notes are on the crystal's structure and ground state.", "r²SCAN+U can choose the wrong magnetic order, or give one to a crystal that really has none.", "A U can give moments to a compound with one d electron that really has none, as it does the metal SrVO₃, and VO₂, whose ions really pair."], "caution": "Some of these results are doubtful; see the notes after them.", "structure": {"cell": {"a": 9.985, "b": 10.062, "c": 5.241}, "sites": [["Mg", "4c", 0.0822, 0.25, 0.1583], ["V", "4c", 0.2869, 0.25, 0.7026], ["V", "8d", 0.1813, 0.5265, 0.7124], ["O", "4c", 0.4492, 0.25, 0.68], ["O", "8d", 0.0329, 0.5923, 0.7267], ["O", "8d", 0.2144, 0.121, 0.9522], ["O", "8d", 0.2158, 0.1188, 0.4698]], "relaxed_in": "r²SCAN+U (U = 1 eV on V)", "starting_structure": "a calculated one from the Alexandria database"}, "values": {"is_altermagnet": true, "largest_spin_moment_within_a_sphere_μB": 0.72, "wave_type": "d", "mean_splitting_in_the_top_1_eV_of_filled_states_eV": 0.0, "mean_splitting_in_the_bottom_1_eV_of_empty_states_eV": 0.003, "largest_splitting_in_those_filled_states_eV": 0.001, "is_clearly_below_other_sorts_of_order": false, "best_other_order_less_best_altermagnet_meV_per_magnetic_atom": 0.0}, "ground_state": {"method": "r²SCAN+U", "program": "dft", "energy_above_hull_meV_per_atom": 30, "magnetic_order": "antiferromagnetic", "kind_of_order_is_decided_in_this_method": false}, "notes_on_the_results": {"notes": ["In the calculated order, spins are opposed in half of the V1–V2 pairs at 2.98 Å and in none of the V2–V2 pairs at 3.01 Å. An element's sites are numbered as they come in the structure. The real crystal's pattern can be another.", "It is an altermagnet, of d-wave type. No translation or inversion takes one spin's atoms to the other's, but a twofold screw rotation does. So the two spins' bands are split, with a sign that changes across two surfaces through Γ. Of the orders that were searched, the best that isn't an altermagnet lies within 0.5 meV per V of it, which is too close to rank. That compares the best order of each sort on the structure and k-points of the search's rougher runs, and so leaves out what each gains by relaxing. An order that alternates from cell to cell is no altermagnet. For each of the 7 distinct ways to double the cell, the one that is most like this order was also run, with no atom moved from this order's own relaxed structure. The lowest of those, which alternates across the (100) planes, lies within 0.5 meV per V of it, which is too close to rank. The energy that is given for the best other order counts the lowest of the doubled cells too.", "The remaining notes are on the crystal's structure and ground state.", "The magnetic order is undecided, since the lowest states are too close to rank with confidence."]}, "run_times": {"this_property": ["r²SCAN+U single point, 8 runs (spin-polarised): from 51 s (44 atoms, 48 k-points) to 3.3 min (88 atoms, 24 k-points) on 16 vCPUs (AMD EPYC), summing to 17 min."]}}